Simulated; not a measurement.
{"formula": "Na3Ca3ReO8", "space_group": "R-3m", "property": "refractive index and optical absorption", "method": {"name": "r²SCAN by independent particles, moved to HSE06's gap, without excitons, local fields, phonons or spin–orbit coupling", "program": "dft", "known_error": "In our tests on 54 crystals with direct gaps over 1.2 eV, it missed the refractive index measured below the gap by 3% on average, while Abbe numbers were about a quarter too high, and absorption near the edge was often only half the measured."}, "notes": ["If p, d or f levels of Re form a band edge, spin–orbit coupling mixes them, which can brighten a weak or forbidden transition, though not one that parity forbids, and can shrink the spread between polarisations.", "The onsets share the error of HSE06's gap. In our tests on 25 oxides of early transition metals to which it gave 2 to 4 eV, HSE06 missed the measured gap, mostly an edge of absorption, by 0.4 eV on average, and was usually too wide.", "The remaining notes are on the crystal's structure and ground state.", "The gap in r²SCAN is typically 20 to 30% too narrow, by our tests.", "With spin–orbit coupling a gap in r²SCAN is usually too narrow, so it needn't be nearer the real one than the gap without."], "caution": "Some of these results are doubtful; see the notes after them.", "values": {"refractive_index_at_long_wavelengths": 1.95, "electronic_permittivity": 3.81, "refractive_index_at_589_nm": 2.06, "refractive_index_at_589_nm_by_polarisation": {"across c": 2.09, "along c": 2.01}, "birefringence_at_long_wavelengths": 0.073, "birefringence_at_589_nm": 0.083, "abbe_number": 8.4, "onset_of_direct_absorption_at_1_per_μm_eV": 2.81, "onset_above_band_gap_eV": 0.06, "onset_of_direct_absorption_at_10_per_μm_eV": 3.11, "direct_absorption_at_589_nm_per_μm": 0, "efficiency_of_an_ideal_solar_cell_0.5_μm_thick_by_direct_absorption_percent": 6.5}, "structure": {"cell": {"a": 6.684, "c": 16.302}, "sites": [["Na", "9d", 0.5, 0, 0.5], ["Ca", "9e", 0.5, 0, 0], ["Re", "3a", 0, 0, 0], ["O", "6c", 0, 0, 0.2606], ["O", "18h", 0.1343, 0.8657, 0.0656]], "relaxed_in": "r²SCAN", "starting_structure": "a calculated one from the Alexandria database"}, "ground_state": {"method": "r²SCAN", "program": "dft", "energy_above_hull_meV_per_atom": 47, "magnetic_order": "none"}, "notes_on_the_results": {"notes": ["Every transition is moved up by 0.94 eV, which makes the least direct gap 2.79 eV, as in HSE06. The band gap in HSE06 is 2.75 eV, and without phonons nothing is absorbed between the two.", "The transition across r²SCAN's least direct gap, at Γ, is weak: its Kane energy 2|p|²/m is 0.12 eV, as a mean over polarisations (0.18 across c and 0.00 along c). Several states lie at each end, and the Kane energy is summed over those at one end. The first transition at that point whose mean Kane energy is 1 eV or more lies 1.80 eV higher.", "Some polarisation reaches 1 per μm at 2.80 eV, and at 2.92 eV all of them do, a spread of 0.12 eV. By axis, it is first reached at 2.80 eV across c and 2.92 eV along c.", "Up to 10 eV, the mean ε₂, smoothed by 0.1 eV, has 5 peaks, of which the lowest in energy and the most prominent are 2.7 at 3.2 eV, 6.3 at 4.8 eV, 2.9 at 6.4 eV and 3.5 at 7.8 eV.", "Sunlight (AM1.5G) offers 3.5 mA/cm² above the band gap of 2.75 eV, of which a film 500 nm thick on a mirror, with no reflection at its front, absorbs 2.9. With only the radiative loss of a perfect absorber with that gap, a film's efficiency would be 6.5%.", "Spin–orbit coupling, which is left out, narrows the least direct gap by 0.17 eV, and may move the onsets by as much. The Abbe number would be lower, with the edge so near to blue light."]}, "run_times": {"this_property": ["HSE06 single point with band energies (15 atoms, 50 k-points, bands at 3 k-points): 36 s on 16 vCPUs (Intel Xeon).", "r²SCAN single point with independent-particle optics (15 atoms, 108 k-points, 126 bands, k·p interpolation between the k-points): 53 s on 4 vCPUs (Intel Xeon).", "r²SCAN single point with independent-particle optics (15 atoms, 108 k-points, 1 k-point for the optics, 42 empty bands): 19 s on 4 vCPUs (Intel Xeon).", "Together these used 14 vCPU-minutes."]}}